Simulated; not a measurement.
{"formula": "Cs2KSn2Br7", "space_group": "I4/mmm", "property": "band gap", "method": {"name": "HSE06, without phonons or spin–orbit coupling, but for the values that name the coupling", "program": "dft", "known_error": "In our tests on 31 oxides and halides of Zn, Cd, Ga, In, Ge, Sn or Sb, HSE06's gap was nearly always narrower than the measured one, by 0.55 eV on average."}, "notes": ["The change that spin–orbit coupling makes to the gap is from HSE06 made self-consistent with it.", "If this is a halide perovskite, its gap with the coupling is far too narrow: in our tests by 0.5 eV with germanium, and in static cubic cells by 1.1 to 2.1 with tin and 1.5 with lead.", "Coordinates of k are in the reciprocal axes of the conventional cell."], "structure": {"cell": {"a": 5.748, "c": 29.117}, "sites": [["Cs", "4e", 0, 0, 0.1787], ["K", "2a", 0, 0, 0], ["Sn", "4e", 0, 0, 0.4001], ["Br", "2b", 0, 0, 0.5], ["Br", "4e", 0, 0, 0.3003], ["Br", "8g", 0, 0.5, 0.0932]], "relaxed_in": "r²SCAN+rVV10", "starting_structure": "a calculated one from the Alexandria database"}, "values": {"band_gap_eV": 1.36, "gap_type": "direct", "valence_top_at": "zone-boundary point k = (0.5, 0.5, 0)", "conduction_bottom_at": "zone-boundary point k = (0.5, 0.5, 0)", "least_direct_gap_eV": 1.36, "band_gap_with_spin_orbit_eV": 1.14, "least_direct_gap_with_spin_orbit_eV": 1.14}, "ground_state": {"method": "r²SCAN+rVV10", "program": "dft", "energy_above_hull_meV_per_atom": 53, "band_gap_eV": 1.08, "band_gap_with_spin_orbit_eV": 0.87, "magnetic_order": "none"}, "run_times": {"this_property": ["HSE06 single point with band energies, 2 runs (12 atoms): 13 s (9 k-points, bands at 1 k-point) and 51 s (49 k-points, bands at 2 k-points) on 16 vCPUs (Intel Xeon).", "HSE06+SOC single point with band energies (12 atoms, 9 k-points, bands at 1 k-point): 24 s on 16 vCPUs (AMD EPYC).", "Together these used 23 vCPU-minutes."]}}